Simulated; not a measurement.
{"formula": "Rh6Ga5Al", "space_group": "Immm", "property": "orbital make-up of the electronic states", "method": {"name": "r²SCAN, with Löwdin's projections of the states", "program": "our DFT code", "known_error": "In our tests on 61 crystals, our DFT code and VASP agreed within 0.05 eV on a centre and 1 point on a share nine times in ten, but another choice of orbitals often changes a share by 10 to 60% of itself, and typically moves a centre by 0.1 eV, or by 0.3 for an early metal's d and 0.7 for a metal's p."}, "notes": ["Our DFT code projects the states on free atoms' orbitals, made orthogonal by Löwdin's method, and our own script averages over energy, so counts and shares are approximate.", "A shell's centre is the mean energy of the middle 80% of its filled states, over all its element's atoms, and its marks are the means around their 10% and 90% points. Its count includes its share of the bonds, so a formally empty shell has one too.", "Energies are from the Fermi level, and states are counted down to −12 eV, or −17 for Ga 4s, Ga 4p and Al 3p. A shell may have gaps between its marks, so its centre is a mean and needn't be a level. Weight in a distant band can pull a mark far out, and the centre too.", "Densities of states are of both spins, and are converged to about 5%, except beside narrow peaks and in dips. Those at the Fermi level are averaged over about 0.1 eV, so beside a steep edge they take in its tail.", "The rest of the states lies in shells that aren't named, such as most elements' outer s, or in no orbital, as between the atoms. Most metals' empty p shells aren't projected on, so their neighbours' counts and shares take in part of that weight."], "structure": {"cell": {"a": 4.241, "b": 5.988, "c": 12.728}, "sites": [["Rh", "4g", 0, 0.2499, 0], ["Rh", "8l", 0, 0.25, 0.3335], ["Ga", "2b", 0, 0.5, 0.5], ["Ga", "4i", 0, 0, 0.1671], ["Ga", "4j", 0.5, 0, 0.3353], ["Al", "2c", 0.5, 0.5, 0]], "relaxed_in": "r²SCAN", "starting_structure": "a calculated one from the Alexandria database"}, "values": {"filled_shells": {"Rh 4d": {"electrons_per_atom": 8.4, "centre_eV": -3.39, "lower_mark_eV": -5.9, "upper_mark_eV": -1.7}, "Ga 4s": {"electrons_per_atom": 1.0, "centre_eV": -8.45, "lower_mark_eV": -10.5, "upper_mark_eV": -5.4}, "Ga 4p": {"electrons_per_atom": 2.1, "centre_eV": -5.02, "lower_mark_eV": -8.9, "upper_mark_eV": -1.9}, "Al 3p": {"electrons_per_atom": 2.0, "centre_eV": -5.05, "lower_mark_eV": -9.1, "upper_mark_eV": -1.9}}, "states_at_the_fermi_level_per_eV_per_atom": 0.31, "mean_states_per_eV_per_atom_in_ranges_from_the_fermi_level": {"−1.5 to 0 eV": 0.22, "−0.3 to 0 eV": 0.23, "0 to 0.3 eV": 0.63, "0 to 1.5 eV": 0.46}, "shares_at_the_fermi_level_percent": {"Rh 4d": 64, "Ga 4p": 21, "Ga 4s": 5, "Al 3p": 4, "the rest": 6}, "states_at_the_fermi_level_per_eV_per_atom_of_its_element": {"Rh 4d": 0.39, "Ga 4s": 0.041, "Ga 4p": 0.16, "Al 3p": 0.14}}, "ground_state": {"method": "r²SCAN", "program": "our DFT code", "energy_above_hull_meV_per_atom": 1, "magnetic_order": "none"}, "notes_on_the_results": {"notes": ["Within 1.5 eV of the Fermi level the density of states, per eV and atom and averaged over about 0.1 eV, is highest (0.81) at +0.25 eV. It stays above half of that from +0.08 to +0.78 eV. Within 1.5 eV of the Fermi level it is lowest (0.15) at −0.45 eV."]}, "run_times": {"this_property": ["Our DFT code, r²SCAN single point with density of states (12 atoms, 9×9×9 k-mesh, 16×16×16 k-mesh for the density of states): 32 s on 16 vCPUs (AMD EPYC)."]}}